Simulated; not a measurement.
{"material": "amorphous SiO₂/largely crystalline HfO₂ with an oxide layer of 75% Ti and 25% Ta", "family": "dipole layers between amorphous silica and largely crystalline hafnia", "design": {"dopant": "Ti", "codopant": "Ta", "share": 25}, "added_cations_1e14_per_cm2": {"Ta": 1.81, "Ti": 5.44}, "method": "Learned potentials made this structure. NEP89 quenched the two films, and PET-MAD relaxed them, and then, with every mass set to 25 u, melted the middle of the stack at 5000 K, held it at 3200 K for 4.5 ps, cooled it to 1400 K in 9 ps and then to 100 K, and relaxed it. r²SCAN at 500 eV (PAW, Γ point, dipole correction) then relaxed it for up to 12 steps, towards 0.12 eV/Å. Atoms tagged 0 stayed where the potentials put them, and those tagged 2 moved as one body. The undoped stacks' and crystalline oxides' values were calculated beforehand in the DFT code, with the same PAW files. A threshold shift is the vacuum step of a blank, which is the same stack with a layer of HfO₂, less this stack's.", "check_against_measurements": "This method missed its check: for six elements, differences between mean shifts were 0.32 V off, where 0.25 was allowed and predicting no change gives 0.44. That supports a large change's direction, and not its size. The other quantities are unchecked. Measured with Ti alone, in other stacks: about +0.25 V for 1 nm of its oxide (Maeng et al., Applied Physics Letters 96, 082905, 2010).", "limits": "There is no silicon channel, gate metal or fixed charge, and the layer was put at the interface by hand. The potentials have no explicit long-range electrostatics. PET-MAD's energies favour large dipoles more than r²SCAN's do, so it probably exaggerates differences between layers. The slab's free faces can set its gap. The melt's height is fixed by an assumed volume for each oxide, which the added thickness mostly repeats.", "note": "This is one small glass. Its step scatters from glass to glass by 0.6 to 1.2 V, depending on the layer, so only the mean of many is a prediction. A state's shares are as the DFT code divides it among the atoms, and another division would give other shares.", "zero_of_the_shifts": "The blank only adds HfO₂ to HfO₂, which should shift nothing, yet its vacuum step lies 0.26 ± 0.05 V from that of the stack with no layer, for an unknown cause. So the zero of these shifts is unsure by about that much, and those from the blank were mostly more negative than the measured ones.", "threshold_shift_of_all_cells_V": {"mean": -0.002, "standard_error": 0.066, "cells": 128, "mean_from_the_stack_with_no_layer": 0.263}, "r2SCAN": {"vacuum_step_hafnia_less_silica_eV": -1.442, "slab_gap_eV": 2.949, "highest_filled_state_shares": {"O": 0.96, "Si": 0.0, "Hf": 0.04, "Ti": 0.0, "Ta": 0.0}, "lowest_empty_state_shares": {"O": 0.21, "Si": 0.0, "Hf": 0.03, "Ti": 0.73, "Ta": 0.03}, "threshold_shift_V": 0.34, "largest_force_left_eV_per_angstrom": 0.112, "dopants": {"Ta": {"effective_coordination_number": 5.33, "oxygen_bond_angstrom": 1.976, "share_of_its_oxygens_on_Si": 0.33, "share_of_its_oxygens_on_Hf": 0.67}, "Ti": {"effective_coordination_number": 4.44, "oxygen_bond_angstrom": 1.873, "share_of_its_oxygens_on_Si": 0.25, "share_of_its_oxygens_on_Hf": 0.62}}, "Si_O_Si_bridges": 41, "oxygens_on_one_Si": 14, "O_O_bonds": 0}, "structure_from_the_learned_potentials": {"cell_angstrom": [10.5, 10.5, 29.0], "elements": "O Si O Si O O Si Si O Si O Si O O O O Si O O O O Si Si O O O Si O O O O O Si O O O O Si O O O O Si O O Si Si Si O O O Si O O Si O O O O O O Si Si O O O O O Si Si Si Si O O O O O Hf O Hf O Hf O O O O Hf O O O Hf O O O Hf Hf O O O O O Hf O O O Hf O O O O O Hf Hf Hf Hf Hf Hf O O Hf O O O O Hf Hf O Hf O O Hf O Hf O O O O Hf Hf Hf O O O O O O Ti O O O Ti O O O O O Ta O O O O O Ti Ti O Ti Ti Ta O", "tags": "1100011110000011101010000110011010101000100101000000110010011111111111001212111211112212122112111112212212221221121221222122121222221111221212111111111111111111111111111", "positions_angstrom": [[1.486, 9.138, 12.976], [6.065, 3.537, 14.46], [5.775, 4.204, 5.516], [0.482, 7.724, 6.159], [7.397, 4.171, 7.526], [3.009, 4.002, 10.006], [6.263, 1.163, 10.491], [5.066, 8.107, 14.125], [5.72, 4.472, 13.221], [7.151, 4.893, 6.079], [1.87, 5.605, 8.395], [2.647, 4.184, 8.405], [4.549, 8.046, 6.417], [10.038, 4.964, 7.391], [5.045, 2.23, 14.482], [9.334, 5.309, 12.284], [5.919, 6.985, 9.846], [0.224, 9.252, 5.615], [6.018, 5.753, 10.884], [6.677, 8.81, 7.53], [6.915, 2.411, 9.629], [1.114, 0.074, 6.068], [10.056, 5.0, 5.76], [2.691, 8.866, 8.32], [0.391, 0.531, 7.436], [1.296, 5.434, 11.397], [2.641, 4.55, 11.494], [0.072, 7.45, 7.735], [1.223, 1.496, 5.286], [9.937, 5.93, 9.771], [0.219, 1.581, 12.336], [8.544, 4.627, 5.255], [3.173, 8.586, 9.844], [0.797, 4.043, 5.279], [1.908, 1.632, 10.332], [3.434, 2.932, 5.571], [6.786, 10.302, 9.738], [5.918, 7.465, 7.048], [4.088, 4.281, 7.67], [10.306, 6.548, 5.277], [5.589, 9.581, 13.702], [8.363, 1.619, 7.621], [0.286, 5.98, 8.415], [10.394, 3.452, 10.518], [2.669, 10.062, 6.121], [5.619, 4.109, 17.45], [9.507, 0.617, 8.243], [7.537, 9.067, 8.876], [5.611, 6.534, 8.341], [2.092, 7.518, 6.107], [8.942, 9.605, 8.348], [4.738, 3.371, 6.473], [2.051, 7.715, 10.593], [9.875, 1.065, 9.765], [7.131, 2.637, 8.01], [1.788, 3.089, 7.533], [0.287, 8.799, 15.399], [5.706, 2.26, 7.244], [6.842, 6.506, 6.111], [10.479, 1.235, 15.036], [4.667, 1.513, 10.499], [0.347, 1.892, 10.759], [5.306, 5.736, 12.332], [5.342, 7.82, 15.684], [3.685, 5.729, 12.05], [4.637, 7.925, 10.159], [7.356, 7.772, 9.837], [3.259, 9.944, 10.636], [3.225, 0.976, 11.057], [10.271, 4.979, 11.027], [1.808, 2.898, 5.895], [3.081, 8.616, 6.755], [8.69, 8.552, 16.926], [2.02, 9.0, 23.741], [8.92, 0.097, 20.083], [5.52, 8.998, 23.737], [0.612, 5.673, 15.742], [0.491, 6.687, 19.675], [9.102, 7.824, 19.766], [3.771, 2.6, 23.303], [8.343, 5.943, 17.668], [3.809, 1.517, 16.251], [10.192, 0.093, 17.86], [2.724, 8.309, 16.378], [3.773, 4.07, 21.912], [7.272, 4.068, 21.921], [1.668, 1.975, 13.706], [2.029, 6.557, 23.685], [8.959, 3.146, 16.528], [0.27, 4.072, 21.924], [7.27, 2.596, 23.307], [8.998, 5.285, 20.055], [6.857, 8.389, 18.831], [9.02, 6.556, 23.692], [3.733, 6.461, 19.631], [0.2, 1.312, 19.46], [2.144, 7.877, 19.92], [4.204, 8.212, 18.5], [2.028, 5.366, 20.168], [2.024, 3.748, 23.733], [7.274, 1.343, 21.721], [5.508, 9.85, 18.015], [3.778, 6.598, 21.727], [0.262, 1.346, 21.726], [0.512, 7.93, 17.96], [5.523, 5.187, 22.209], [0.268, 9.318, 21.927], [7.273, 6.596, 21.73], [5.537, 0.408, 16.098], [3.769, 9.318, 21.92], [9.018, 3.747, 23.741], [9.311, 3.989, 18.331], [1.948, 4.534, 16.727], [3.772, 7.849, 23.314], [2.251, 9.128, 18.361], [0.27, 7.851, 23.32], [9.02, 5.188, 22.217], [1.707, 0.038, 19.803], [5.521, 1.304, 23.673], [7.27, 7.848, 23.317], [3.769, 1.343, 21.721], [7.429, 0.287, 18.005], [7.272, 9.315, 21.922], [5.522, 6.554, 23.686], [9.564, 10.185, 15.99], [0.269, 2.6, 23.311], [8.992, 2.558, 19.681], [5.521, 10.432, 22.204], [0.272, 6.599, 21.735], [9.018, 8.999, 23.745], [2.019, 10.435, 22.21], [5.518, 3.746, 23.734], [7.373, 6.52, 19.524], [3.392, 5.498, 15.573], [2.523, 0.335, 15.082], [0.235, 5.435, 18.038], [2.018, 1.308, 23.678], [9.018, 10.435, 22.21], [7.218, 1.566, 19.571], [2.023, 5.188, 22.211], [4.244, 3.21, 17.39], [9.016, 1.305, 23.684], [5.624, 0.29, 19.813], [5.586, 5.715, 20.161], [0.924, 6.74, 13.493], [2.434, 3.518, 12.675], [2.033, 9.109, 14.783], [3.459, 8.009, 13.821], [6.702, 3.358, 18.477], [2.798, 5.961, 17.901], [10.117, 5.635, 13.953], [3.57, 0.192, 17.76], [5.75, 7.062, 13.115], [6.615, 1.047, 12.135], [2.302, 2.864, 15.592], [8.016, 0.286, 14.782], [9.783, 6.849, 16.709], [0.659, 2.934, 18.326], [10.369, 3.725, 14.166], [8.94, 6.562, 14.999], [3.08, 1.041, 12.65], [5.325, 5.703, 17.741], [2.094, 7.568, 12.417], [9.215, 2.577, 14.877], [6.203, 4.172, 15.912], [4.006, 6.788, 16.581], [8.594, 9.261, 18.739], [6.374, 0.732, 14.027], [7.433, 2.703, 14.13]]}, "structure_after_r2SCAN": {"cell_angstrom": [10.5, 10.5, 29.0], "elements": "O Si O Si O O Si Si O Si O Si O O O O Si O O O O Si Si O O O Si O O O O O Si O O O O Si O O O O Si O O Si Si Si O O O Si O O Si O O O O O O Si Si O O O O O Si Si Si Si O O O O O Hf O Hf O Hf O O O O Hf O O O Hf O O O Hf Hf O O O O O Hf O O O Hf O O O O O Hf Hf Hf Hf Hf Hf O O Hf O O O O Hf Hf O Hf O O Hf O Hf O O O O Hf Hf Hf O O O O O O Ti O O O Ti O O O O O Ta O O O O O Ti Ti O Ti Ti Ta O", "tags": "1100011110000011101010000110011010101000100101000000110010011111111111001212111211112212122112111112212212221221121221222122121222221111221212111111111111111111111111111", "positions_angstrom": [[1.524, 9.03, 12.858], [6.046, 3.425, 14.336], [5.775, 4.204, 5.516], [0.482, 7.724, 6.159], [7.397, 4.171, 7.526], [2.993, 3.971, 10.0], [6.227, 1.137, 10.448], [5.09, 7.997, 14.098], [5.663, 4.285, 13.054], [7.151, 4.893, 6.079], [1.87, 5.605, 8.395], [2.647, 4.184, 8.405], [4.549, 8.046, 6.417], [10.038, 4.964, 7.391], [5.028, 2.13, 14.443], [9.297, 5.255, 12.233], [5.935, 6.99, 9.839], [0.224, 9.252, 5.615], [6.03, 5.739, 10.852], [6.677, 8.81, 7.53], [6.896, 2.405, 9.626], [1.114, 0.074, 6.068], [10.056, 5.0, 5.76], [2.691, 8.866, 8.32], [0.391, 0.531, 7.436], [1.282, 5.387, 11.428], [2.632, 4.497, 11.49], [0.072, 7.45, 7.735], [1.223, 1.496, 5.286], [9.945, 5.922, 9.772], [0.212, 1.524, 12.307], [8.544, 4.627, 5.255], [3.182, 8.546, 9.829], [0.797, 4.043, 5.279], [1.895, 1.599, 10.297], [3.434, 2.932, 5.571], [6.776, 10.291, 9.707], [5.918, 7.465, 7.048], [4.088, 4.281, 7.67], [10.306, 6.548, 5.277], [5.664, 9.42, 13.591], [8.363, 1.619, 7.621], [0.286, 5.98, 8.415], [10.412, 3.422, 10.489], [2.669, 10.062, 6.121], [5.648, 4.007, 17.302], [9.507, 0.617, 8.243], [7.537, 9.067, 8.876], [5.611, 6.534, 8.341], [2.092, 7.518, 6.107], [8.942, 9.605, 8.348], [4.738, 3.371, 6.473], [2.101, 7.58, 10.523], [9.851, 1.044, 9.767], [7.131, 2.637, 8.01], [1.788, 3.089, 7.533], [0.262, 8.748, 15.265], [5.706, 2.26, 7.244], [6.842, 6.506, 6.111], [10.475, 1.162, 14.965], [4.625, 1.432, 10.39], [0.344, 1.859, 10.738], [5.309, 5.639, 12.284], [5.291, 7.754, 15.681], [3.686, 5.681, 12.009], [4.672, 7.951, 10.17], [7.374, 7.768, 9.834], [3.164, 9.875, 10.666], [3.204, 0.922, 11.012], [10.263, 4.939, 10.999], [1.808, 2.898, 5.895], [3.081, 8.616, 6.755], [8.658, 8.458, 16.801], [1.978, 8.867, 23.596], [8.881, -0.015, 19.941], [5.478, 8.865, 23.592], [0.536, 5.54, 15.678], [0.458, 6.562, 19.549], [9.07, 7.702, 19.639], [3.729, 2.468, 23.158], [8.248, 5.849, 17.541], [3.803, 1.386, 16.165], [10.164, -0.011, 17.748], [2.655, 8.162, 16.276], [3.731, 3.937, 21.768], [7.23, 3.936, 21.776], [1.667, 1.91, 13.671], [1.987, 6.424, 23.541], [8.935, 3.096, 16.347], [0.228, 3.94, 21.78], [7.227, 2.463, 23.163], [8.927, 5.155, 19.928], [6.836, 8.26, 18.71], [8.977, 6.423, 23.548], [3.696, 6.309, 19.485], [0.182, 1.22, 19.312], [2.105, 7.737, 19.797], [4.165, 8.072, 18.409], [1.984, 5.221, 20.022], [1.982, 3.616, 23.588], [7.232, 1.211, 21.577], [5.488, 9.674, 17.868], [3.736, 6.466, 21.582], [0.22, 1.214, 21.582], [0.464, 7.818, 17.833], [5.481, 5.055, 22.064], [0.226, 9.186, 21.783], [7.231, 6.464, 21.586], [5.514, 0.23, 15.944], [3.726, 9.185, 21.776], [8.976, 3.615, 23.596], [9.182, 3.871, 18.193], [1.801, 4.382, 16.686], [3.729, 7.717, 23.169], [2.224, 9.0, 18.258], [0.228, 7.719, 23.176], [8.978, 5.056, 22.072], [1.671, -0.078, 19.672], [5.479, 1.172, 23.528], [7.228, 7.716, 23.172], [3.727, 1.211, 21.577], [7.401, 0.168, 17.858], [7.23, 9.183, 21.778], [5.479, 6.421, 23.542], [9.544, 10.107, 15.875], [0.226, 2.468, 23.166], [8.969, 2.422, 19.537], [5.479, 10.299, 22.059], [0.23, 6.466, 21.591], [8.976, 8.867, 23.6], [1.976, 10.303, 22.065], [5.475, 3.614, 23.589], [7.323, 6.401, 19.409], [3.296, 5.333, 15.455], [2.506, 0.214, 14.991], [0.125, 5.316, 17.943], [1.976, 1.176, 23.533], [8.976, 10.303, 22.066], [7.197, 1.421, 19.431], [1.981, 5.056, 22.066], [4.371, 2.99, 17.308], [8.974, 1.173, 23.539], [5.612, 0.15, 19.67], [5.551, 5.563, 20.023], [0.963, 6.682, 13.518], [2.436, 3.47, 12.669], [2.012, 8.994, 14.673], [3.49, 7.906, 13.755], [6.816, 3.331, 18.304], [2.703, 5.836, 17.767], [10.121, 5.575, 13.874], [3.568, 0.033, 17.644], [5.787, 6.869, 13.189], [6.543, 0.993, 12.08], [2.282, 2.731, 15.571], [8.013, 0.219, 14.676], [9.702, 6.739, 16.618], [0.62, 2.847, 18.153], [10.39, 3.642, 14.05], [8.92, 6.506, 14.882], [3.103, 1.018, 12.608], [5.226, 5.564, 17.619], [2.119, 7.437, 12.346], [9.213, 2.489, 14.714], [6.187, 4.144, 15.752], [3.906, 6.624, 16.435], [8.579, 9.136, 18.611], [6.341, 0.616, 13.97], [7.415, 2.609, 14.012]]}, "run_times": ["melt and quench of 2 cells with the learned potential PET-MAD, 64 runs (169 atoms): 2,321 to 8,262 s each on 4 vCPUs (AMD EPYC, Intel Xeon).", "r²SCAN relaxation, 128 runs (169 atoms): 108 to 1,834 s each on 16 vCPUs (AMD EPYC, Intel Xeon).", "HSE06 single point, 4 runs (169 atoms): 456 to 996 s each on 16 vCPUs (AMD EPYC, Intel Xeon)."]}